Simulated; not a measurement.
{"series": "Ions by the loss of X from CoFX, in the gas", "what_changes": "the ligand X", "about": "These values are gathered from the members' own records, and the series may have further members that aren't given here. A pair of members is compared in the methods that have both. The methods disagree on it if two put it in opposite orders, each by more than any stated margin, and it's otherwise too close to tell if one is within that margin. Signs are counted likewise. A percentage is null where the mean size is within the margin. Agreement between methods doesn't show that they're right.", "quantities": [{"quantity": "the threshold at 0 K of dissociative attachment, with the electron on what is lost, in eV", "methods_and_checks": ["A threshold is the least energy that an electron has to bring for the parts at rest, with no barrier or resonance calculated, and a negative one means that the step gives out energy. Single points in PySCF, in a triple-zeta basis with diffuse functions (quadruple zeta for CCSD(T)), on ωB97X-D3(BJ) structures, with a shared spin–orbit shift and, unless the value is vertical, zero-point energy. A member may never have been made. Each ion has the lowest form that any start reached. Other isomers weren't searched for, and may lie lower. Thresholds of attachment aren't checked against measurements."], "members": [{"member": "e⁻ + Co(EtCp)F → CoF + EtCp⁻ (X = EtCp, ethylcyclopentadienyl)", "note": "The methods disagree on the spin of CoF: the quintet is lower in B2GP-PLYP-D3(BJ), by up to 0.10 eV. The relaxed CoF is taken as the triplet in every method. In ωB97M-V, CoF is a mixture of spins (⟨S²⟩ is 2.34, against 2.00 for a pure triplet), and no energy is corrected for that.", "ωB97M-V": 1.82, "PBE0-D3(BJ)": 1.9, "r²SCAN-D4": 1.96, "B2GP-PLYP-D3(BJ)": 1.96}, {"member": "e⁻ + CoHF → CoF + H⁻ (X = H)", "note": "The methods disagree on the spin of CoF: the quintet is lower in B2GP-PLYP-D3(BJ), by up to 0.10 eV. The relaxed CoF is taken as the triplet in every method. In ωB97M-V, CoF is a mixture of spins (⟨S²⟩ is 2.34, against 2.00 for a pure triplet), and no energy is corrected for that.", "ωB97M-V": 2.11, "PBE0-D3(BJ)": 2.31, "r²SCAN-D4": 2.17, "B2GP-PLYP-D3(BJ)": 2.57, "CCSD(T)": 2.34}, {"member": "e⁻ + CoF2 → CoF + F⁻ (X = F)", "note": "The methods disagree on the spin of CoF: the quintet is lower in B2GP-PLYP-D3(BJ), by up to 0.10 eV. The relaxed CoF is taken as the triplet in every method. In ωB97M-V, CoF is a mixture of spins (⟨S²⟩ is 2.34, against 2.00 for a pure triplet), and no energy is corrected for that.", "ωB97M-V": 1.91, "PBE0-D3(BJ)": 2.07, "r²SCAN-D4": 2.03, "B2GP-PLYP-D3(BJ)": 2.16, "CCSD(T)": 2.19}, {"member": "e⁻ + CoFCl → CoF + Cl⁻ (X = Cl)", "note": "The methods disagree on the spin of CoF: the quintet is lower in B2GP-PLYP-D3(BJ), by up to 0.10 eV. The relaxed CoF is taken as the triplet in every method. In ωB97M-V, CoF is a mixture of spins (⟨S²⟩ is 2.34, against 2.00 for a pure triplet), and no energy is corrected for that.", "ωB97M-V": 0.67, "PBE0-D3(BJ)": 0.85, "r²SCAN-D4": 0.76, "B2GP-PLYP-D3(BJ)": 0.95, "CCSD(T)": 0.92}, {"member": "e⁻ + CoF(NH2) → CoF + NH2⁻ (X = NH2, amido)", "note": "The methods disagree on the spin of CoF: the quintet is lower in B2GP-PLYP-D3(BJ), by up to 0.10 eV. The relaxed CoF is taken as the triplet in every method. In r²SCAN-D4, CoF(NH2) slid away from the electronic state that it started in. Its own record has more doubts.", "ωB97M-V": 2.77, "PBE0-D3(BJ)": 2.99, "r²SCAN-D4": 3.05, "B2GP-PLYP-D3(BJ)": 3.03, "CCSD(T)": 2.98}, {"member": "e⁻ + CoF(OH) → CoF + OH⁻ (X = OH, hydroxo)", "note": "The methods disagree on the spin of CoF: the quintet is lower in B2GP-PLYP-D3(BJ), by up to 0.10 eV. The relaxed CoF is taken as the triplet in every method. In B2GP-PLYP-D3(BJ), CoF(OH) slid away from the electronic state that it started in. Its own record has more doubts.", "ωB97M-V": 2.51, "PBE0-D3(BJ)": 2.62, "r²SCAN-D4": 2.7, "B2GP-PLYP-D3(BJ)": 2.67, "CCSD(T)": 2.66}, {"member": "e⁻ + CoF(iPr-amd) → CoF + iPr-amd⁻ (X = iPr-amd, N,N'-diisopropylacetamidinato)", "note": "The methods disagree on the spin of CoF: the quintet is lower in B2GP-PLYP-D3(BJ), by up to 0.10 eV. The relaxed CoF is taken as the triplet in every method. In ωB97M-V, CoF is a mixture of spins (⟨S²⟩ is 2.34, against 2.00 for a pure triplet), and no energy is corrected for that.", "ωB97M-V": 2.13, "PBE0-D3(BJ)": 2.27, "r²SCAN-D4": 2.22, "B2GP-PLYP-D3(BJ)": 2.42}], "agreement": {"margin": 0.05, "all methods": {"on_each_member's_sign": {"agree": 7, "disagree": 0}, "on_each_pair's_order": {"agree": 20, "disagree": 0, "too_close_to_tell": 1}}, "PBE0-D3(BJ) against ωB97M-V": {"on_each_member's_sign": {"agree": 7, "disagree": 0}, "on_each_pair's_order": {"agree": 20, "disagree": 0, "too_close_to_tell": 1}, "mean_difference": 0.156, "mean_absolute_difference_as_percent_of_the_mean_size": 7.8, "mean_absolute_difference_in_changes_between_members_as_percent_of_their_mean_size": 8.1}, "r²SCAN-D4 against ωB97M-V": {"on_each_member's_sign": {"agree": 7, "disagree": 0}, "on_each_pair's_order": {"agree": 20, "disagree": 0, "too_close_to_tell": 1}, "mean_difference": 0.139, "mean_absolute_difference_as_percent_of_the_mean_size": 7.0, "mean_absolute_difference_in_changes_between_members_as_percent_of_their_mean_size": 11.5}, "B2GP-PLYP-D3(BJ) against ωB97M-V": {"on_each_member's_sign": {"agree": 7, "disagree": 0}, "on_each_pair's_order": {"agree": 20, "disagree": 0, "too_close_to_tell": 1}, "mean_difference": 0.263, "mean_absolute_difference_as_percent_of_the_mean_size": 13.2, "mean_absolute_difference_in_changes_between_members_as_percent_of_their_mean_size": 15.8}, "CCSD(T) against ωB97M-V": {"on_each_member's_sign": {"agree": 5, "disagree": 0}, "on_each_pair's_order": {"agree": 10, "disagree": 0}, "mean_difference": 0.224, "mean_absolute_difference_as_percent_of_the_mean_size": 11.2, "mean_absolute_difference_in_changes_between_members_as_percent_of_their_mean_size": 6.2}}}, {"quantity": "the threshold at 0 K of dissociative ionisation, in eV", "methods_and_checks": ["A threshold is the least energy that an electron has to bring for the parts at rest, with no barrier or resonance calculated, and a negative one means that the step gives out energy. Single points in PySCF, in a triple-zeta basis with diffuse functions (quadruple zeta for CCSD(T)), on ωB97X-D3(BJ) structures, with a shared spin–orbit shift and, unless the value is vertical, zero-point energy. A member may never have been made. Each ion has the lowest form that any start reached. Other isomers weren't searched for, and may lie lower. The check that follows covers only the members that are marked as within it. On 16 measured thresholds of dissociative ionisation (of halomethanes, three hydrides and three carbonyls), ωB97M-V is off by a mean of 0.25 eV (2.1%), which passes the limit of 3% that was set beforehand, as do its trends."], "members": [{"member": "e⁻ + Co(EtCp)F → CoF⁺ + EtCp + 2 e⁻ (X = EtCp, ethylcyclopentadienyl)", "ωB97M-V": 12.19, "PBE0-D3(BJ)": 12.14, "r²SCAN-D4": 12.33, "B2GP-PLYP-D3(BJ)": 12.16}, {"member": "e⁻ + CoHF → CoF⁺ + H + 2 e⁻ (X = H)", "ωB97M-V": 11.59, "PBE0-D3(BJ)": 11.52, "r²SCAN-D4": 11.65, "B2GP-PLYP-D3(BJ)": 11.55, "CCSD(T)": 11.63}, {"member": "e⁻ + CoF2 → CoF⁺ + F + 2 e⁻ (X = F)", "ωB97M-V": 13.96, "PBE0-D3(BJ)": 13.92, "r²SCAN-D4": 14.11, "B2GP-PLYP-D3(BJ)": 13.98, "CCSD(T)": 14.1}, {"member": "e⁻ + CoFCl → CoF⁺ + Cl + 2 e⁻ (X = Cl)", "ωB97M-V": 12.96, "PBE0-D3(BJ)": 13.0, "r²SCAN-D4": 13.12, "B2GP-PLYP-D3(BJ)": 12.93, "CCSD(T)": 13.01}, {"member": "e⁻ + CoF(NH2) → CoF⁺ + NH2 + 2 e⁻ (X = NH2, amido)", "note": "In r²SCAN-D4, CoF(NH2) slid away from the electronic state that it started in.", "ωB97M-V": 12.15, "PBE0-D3(BJ)": 12.16, "r²SCAN-D4": 12.38, "B2GP-PLYP-D3(BJ)": 12.15, "CCSD(T)": 12.27}, {"member": "e⁻ + CoF(OH) → CoF⁺ + OH + 2 e⁻ (X = OH, hydroxo)", "note": "In B2GP-PLYP-D3(BJ), CoF(OH) slid away from the electronic state that it started in.", "ωB97M-V": 12.92, "PBE0-D3(BJ)": 12.82, "r²SCAN-D4": 13.1, "B2GP-PLYP-D3(BJ)": 12.88, "CCSD(T)": 13.0}, {"member": "e⁻ + CoF(iPr-amd) → CoF⁺ + iPr-amd + 2 e⁻ (X = iPr-amd, N,N'-diisopropylacetamidinato)", "ωB97M-V": 12.74, "PBE0-D3(BJ)": 12.67, "r²SCAN-D4": 12.8, "B2GP-PLYP-D3(BJ)": 12.88}], "agreement": {"margin": 0.05, "all methods": {"on_each_member's_sign": {"agree": 7, "disagree": 0}, "on_each_pair's_order": {"agree": 17, "disagree": 0, "too_close_to_tell": 4}}, "PBE0-D3(BJ) against ωB97M-V": {"on_each_member's_sign": {"agree": 7, "disagree": 0}, "on_each_pair's_order": {"agree": 19, "disagree": 0, "too_close_to_tell": 2}, "mean_difference": -0.04, "mean_absolute_difference_as_percent_of_the_mean_size": 0.4, "mean_absolute_difference_in_changes_between_members_as_percent_of_their_mean_size": 6.4}, "r²SCAN-D4 against ωB97M-V": {"on_each_member's_sign": {"agree": 7, "disagree": 0}, "on_each_pair's_order": {"agree": 19, "disagree": 0, "too_close_to_tell": 2}, "mean_difference": 0.14, "mean_absolute_difference_as_percent_of_the_mean_size": 1.1, "mean_absolute_difference_in_changes_between_members_as_percent_of_their_mean_size": 8.1}, "B2GP-PLYP-D3(BJ) against ωB97M-V": {"on_each_member's_sign": {"agree": 7, "disagree": 0}, "on_each_pair's_order": {"agree": 17, "disagree": 0, "too_close_to_tell": 4}, "mean_difference": 0.00286, "mean_absolute_difference_as_percent_of_the_mean_size": 0.3, "mean_absolute_difference_in_changes_between_members_as_percent_of_their_mean_size": 7.3}, "CCSD(T) against ωB97M-V": {"on_each_member's_sign": {"agree": 5, "disagree": 0}, "on_each_pair's_order": {"agree": 9, "disagree": 0, "too_close_to_tell": 1}, "mean_difference": 0.086, "mean_absolute_difference_as_percent_of_the_mean_size": 0.7, "mean_absolute_difference_in_changes_between_members_as_percent_of_their_mean_size": 4.9}}}, {"quantity": "the threshold at 0 K of dissociative attachment, with the electron on what remains, in eV", "methods_and_checks": ["A threshold is the least energy that an electron has to bring for the parts at rest, with no barrier or resonance calculated, and a negative one means that the step gives out energy. Single points in PySCF, in a triple-zeta basis with diffuse functions (quadruple zeta for CCSD(T)), on ωB97X-D3(BJ) structures, with a shared spin–orbit shift and, unless the value is vertical, zero-point energy. A member may never have been made. Each ion has the lowest form that any start reached. Other isomers weren't searched for, and may lie lower. Thresholds of attachment aren't checked against measurements."], "members": [{"member": "e⁻ + Co(EtCp)F → CoF⁻ + EtCp (X = EtCp, ethylcyclopentadienyl)", "ωB97M-V": 2.07, "PBE0-D3(BJ)": 2.02, "r²SCAN-D4": 2.0, "B2GP-PLYP-D3(BJ)": 2.11}, {"member": "e⁻ + CoHF → CoF⁻ + H (X = H)", "ωB97M-V": 1.46, "PBE0-D3(BJ)": 1.41, "r²SCAN-D4": 1.32, "B2GP-PLYP-D3(BJ)": 1.5, "CCSD(T)": 1.47}, {"member": "e⁻ + CoF2 → CoF⁻ + F (X = F)", "ωB97M-V": 3.84, "PBE0-D3(BJ)": 3.81, "r²SCAN-D4": 3.78, "B2GP-PLYP-D3(BJ)": 3.94, "CCSD(T)": 3.94}, {"member": "e⁻ + CoFCl → CoF⁻ + Cl (X = Cl)", "ωB97M-V": 2.84, "PBE0-D3(BJ)": 2.89, "r²SCAN-D4": 2.79, "B2GP-PLYP-D3(BJ)": 2.88, "CCSD(T)": 2.85}, {"member": "e⁻ + CoF(NH2) → CoF⁻ + NH2 (X = NH2, amido)", "note": "In r²SCAN-D4, CoF(NH2) slid away from the electronic state that it started in.", "ωB97M-V": 2.03, "PBE0-D3(BJ)": 2.05, "r²SCAN-D4": 2.05, "B2GP-PLYP-D3(BJ)": 2.1, "CCSD(T)": 2.11}, {"member": "e⁻ + CoF(OH) → CoF⁻ + OH (X = OH, hydroxo)", "note": "In B2GP-PLYP-D3(BJ), CoF(OH) slid away from the electronic state that it started in.", "ωB97M-V": 2.8, "PBE0-D3(BJ)": 2.71, "r²SCAN-D4": 2.78, "B2GP-PLYP-D3(BJ)": 2.83, "CCSD(T)": 2.84}, {"member": "e⁻ + CoF(iPr-amd) → CoF⁻ + iPr-amd (X = iPr-amd, N,N'-diisopropylacetamidinato)", "ωB97M-V": 2.62, "PBE0-D3(BJ)": 2.56, "r²SCAN-D4": 2.47, "B2GP-PLYP-D3(BJ)": 2.84}], "agreement": {"margin": 0.05, "all methods": {"on_each_member's_sign": {"agree": 7, "disagree": 0}, "on_each_pair's_order": {"agree": 17, "disagree": 0, "too_close_to_tell": 4}}, "PBE0-D3(BJ) against ωB97M-V": {"on_each_member's_sign": {"agree": 7, "disagree": 0}, "on_each_pair's_order": {"agree": 19, "disagree": 0, "too_close_to_tell": 2}, "mean_difference": -0.03, "mean_absolute_difference_as_percent_of_the_mean_size": 2.0, "mean_absolute_difference_in_changes_between_members_as_percent_of_their_mean_size": 6.3}, "r²SCAN-D4 against ωB97M-V": {"on_each_member's_sign": {"agree": 7, "disagree": 0}, "on_each_pair's_order": {"agree": 19, "disagree": 0, "too_close_to_tell": 2}, "mean_difference": -0.0671, "mean_absolute_difference_as_percent_of_the_mean_size": 2.9, "mean_absolute_difference_in_changes_between_members_as_percent_of_their_mean_size": 8.1}, "B2GP-PLYP-D3(BJ) against ωB97M-V": {"on_each_member's_sign": {"agree": 7, "disagree": 0}, "on_each_pair's_order": {"agree": 17, "disagree": 0, "too_close_to_tell": 4}, "mean_difference": 0.0771, "mean_absolute_difference_as_percent_of_the_mean_size": 3.1, "mean_absolute_difference_in_changes_between_members_as_percent_of_their_mean_size": 7.6}, "CCSD(T) against ωB97M-V": {"on_each_member's_sign": {"agree": 5, "disagree": 0}, "on_each_pair's_order": {"agree": 9, "disagree": 0, "too_close_to_tell": 1}, "mean_difference": 0.048, "mean_absolute_difference_as_percent_of_the_mean_size": 1.9, "mean_absolute_difference_in_changes_between_members_as_percent_of_their_mean_size": 4.5}}}]}